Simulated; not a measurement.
{"formula": "YNiBi", "space_group": "F-43m", "property": "effective masses", "method": {"name": "r²SCAN without spin–orbit coupling or phonons, as the bare bands' conductivity masses, averaged over each edge's carriers at 300 K", "program": "The DFT code and BoltzTraP2 26.3.1", "known_error": "We have no test on the edges of a gap that may lie between d levels, whose masses depend strongly on the functional."}, "notes": ["The distance to the next band is the least at one k-point, among the states within 0.1 eV of the edge.", "Spin–orbit coupling on its heavy atoms can change the masses markedly.", "Spin–orbit coupling splits a degenerate valence top, and in our tests on nine cubic crystals made the holes' density-of-states mass 1.8 times lighter.", "The remaining notes are on the crystal's structure and ground state.", "The ground state's two gaps alone don't show whether spin–orbit coupling has inverted the bands.", "Without spin–orbit coupling, the gap in r²SCAN of a compound of Pb, Bi or Po can be far wider than the real one, as it is in PbTe and Bi₂Te₃."], "values": {"electron_mass_mₑ": 0.62, "electron_density_of_states_mass_mₑ": 2.7, "effective_density_of_conduction_states_at_300_K_per_cm3": 1.1e+20, "conduction_bottom_at": "X", "distance_to_the_next_conduction_band_eV": 1.98, "hole_mass_mₑ": 0.28, "hole_density_of_states_mass_mₑ": 0.83, "effective_density_of_valence_states_at_300_K_per_cm3": 1.9e+19, "valence_top_at": "Γ", "distance_to_the_next_valence_band_eV": 0.0}, "measured": ["Measured: hole mass 0.4 m_e (powder, 300 K, density-of-states mass from Seebeck and Hall data)."], "structure": {"cell": {"a": 6.449}, "sites": [["Y", "4a", 0, 0, 0], ["Ni", "4c", 0.25, 0.25, 0.25], ["Bi", "4b", 0.5, 0.5, 0.5]], "relaxed_in": "r²SCAN", "starting_structure": "a calculated one from the Materials Project"}, "ground_state": {"method": "r²SCAN", "program": "dft", "energy_above_hull_meV_per_atom": 0, "magnetic_order": "none"}, "notes_on_the_results": {"notes": ["Three bands meet at the valence top."]}, "run_times": {"this_property": ["r²SCAN single point with band energies, 6 runs (3 atoms, 7×7×7 k-mesh): from 2 s (bands at 35 k-points) to 10 s (bands at 320 k-points) on 4 vCPUs (AMD EPYC), summing to 37 s.", "BoltzTraP2, band interpolation and Boltzmann transport (3 atoms, 4 bands, 545 irreducible k-points): 50 s on 4 vCPUs (AMD EPYC).", "Together these used 5.8 vCPU-minutes."]}}